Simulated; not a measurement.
{"formula": "Sc6CuIn5", "space_group": "Cmmm", "property": "relaxed structure and formation energy", "method": {"name": "r²SCAN", "program": "dft", "known_error": "On alloys and other crystals with few anions or none in our tests, it missed measured formation enthalpies by 0.05 eV per atom and volumes by 1.5% on average. Its competing phases and elements may have used any of our builds. Put on one zero, their energies agreed within 0.13 meV per atom in nine of ten, but about one magnetic run in fifty ended in another state."}, "notes": ["A learned potential took the relaxation's first steps, and DFT finished it. No distortion of lower symmetry was looked for, except any that an order of spins or orbitals brings, so the crystal may be unstable against one.", "The hull is built from a list of measured and predicted phases of these elements, in the same method. Most of those were relaxed by a learned potential and then loosely by DFT, which in a few left the potential's cell as it was.", "In our tests the cohesive energies of 22 transition metals missed by 0.4 eV per atom on average, and a compound carries its elements' errors in proportion.", "The states at the Fermi level are averaged over about 0.1 eV.", "A label such as Sc1 counts that element's sites, in the structure's order.", "The formation energy is relative to hcp Sc (ferromagnetic in r²SCAN, unlike the real metal; the moments lower that metal by about 40 meV per Sc atom), fcc Cu and tetragonal In.", "Our list of phases has no other structure of this formula, so none was compared."], "caution": "Some of these results are doubtful; see the notes after them.", "structure": {"cell": {"a": 4.53, "b": 13.627, "c": 8.335}, "sites": [["Sc", "4k", 0, 0, 0.2396], ["Sc", "8n", 0, 0.336, 0.2439], ["Cu", "2b", 0.5, 0, 0], ["In", "2c", 0.5, 0, 0.5], ["In", "4i", 0, 0.1628, 0], ["In", "4j", 0, 0.167, 0.5]], "relaxed_in": "r²SCAN", "before_relaxation": {"source": "a calculated one from the Alexandria database", "space_group": "Cmmm", "cell": {"a": 4.677, "b": 14.087, "c": 7.967}, "sites": [["Sc", "4k", 0, 0, 0.2383], ["Sc", "8n", 0, 0.3374, 0.2429], ["Cu", "2b", 0.5, 0, 0], ["In", "2c", 0.5, 0, 0.5], ["In", "4i", 0, 0.1638, 0], ["In", "4j", 0, 0.1673, 0.5]]}}, "values": {"formation_energy_eV_per_atom": -0.471, "energy_above_hull_meV_per_atom": 48, "cohesive_energy_eV_per_atom": 3.81, "band_gap_eV": 0.0, "states_at_fermi_level_per_eV_per_atom": 0.53, "unenhanced_sommerfeld_coefficient_mJ_per_K2_per_mol_of_atoms": 1.24, "density_g_per_cm3": 5.86, "volume_Å3_per_atom": 21.44, "magnetic_order": "antiferromagnetic", "kind_of_order_is_decided_in_this_method": false, "net_moment_μB_per_formula_unit": 0.0, "dimensions_of_bonding": 3, "is_polar": false, "nearest_neighbours_Å": {"Sc–In": 2.99, "Sc–Cu": 3.02}, "neighbours": {"Sc1": "6 In (2 at 2.99, 2 at 3.14 and 2 at 3.15 Å), 2 Cu at 3.02 Å and 4 Sc at 3.18 Å [cuboctahedron]", "Sc2": "1 Cu at 3.02 Å, 7 In at 3.04 to 3.14 Å and 4 Sc (2 at 3.18 and 2 at 3.26 Å) [cuboctahedron]", "Cu": "8 Sc at 3.02 Å and 4 In at 3.17 Å [cuboctahedron]", "In1": "8 Sc (4 at 3.09 and 4 at 3.14 Å) and 4 In at 3.21 Å [cuboctahedron]", "In2": "8 Sc (2 at 2.99, 4 at 3.04 and 2 at 3.11 Å), 2 Cu at 3.17 Å and 2 In at 3.28 Å [cuboctahedron]", "In3": "8 Sc (4 at 3.11, 2 at 3.14 and 2 at 3.15 Å) and 4 In (2 at 3.20 and 2 at 3.21 Å) [cuboctahedron]"}, "lowest_mixture_of_other_formulas": [{"formula": "Sc5Cu2In4", "space_group": "Pnma", "share_of_atoms": 0.458, "formation_energy_eV_per_atom": -0.496, "structure_is_from": "OQMD"}, {"formula": "ScIn", "space_group": "P4/mmm", "share_of_atoms": 0.417, "formation_energy_eV_per_atom": -0.556, "structure_is_from": "the Materials Project"}, {"formula": "Sc2In", "space_group": "P6_3/mmc", "share_of_atoms": 0.125, "formation_energy_eV_per_atom": -0.477, "structure_is_from": "the Materials Project"}], "energy_above_that_mixture_meV_per_atom": 48}, "notes_on_the_results": {"notes": ["The magnetic order is undecided, since the lowest states are too close to rank with confidence. DFT often gives a metal weak moments that the real one lacks, so this one's may not be real."]}, "run_times": {"relaxation_and_ground_state": ["The learned potential PET-MAD, first guess at the structure, which DFT may not use (12 atoms): 22 s on 4 vCPUs (AMD EPYC).", "r²SCAN single point, 2 runs (12 atoms): 16 s (162 k-points, light settings) and 17 s (45 k-points, spin-polarised) on 4 vCPUs (AMD EPYC).", "r²SCAN single point, 37 runs (spin-polarised): from 10 s (12 atoms, 162 k-points, light settings) to 89 s (24 atoms, 96 k-points, light settings) on 16 vCPUs, summing to 18 min.", "r²SCAN relaxation (12 atoms, 144 k-points, spin-polarised, 5 steps): 12 s on 16 vCPUs (AMD EPYC).", "r²SCAN single point with band energies (12 atoms, 384 k-points, bands at 168 k-points, spin-polarised): 58 s on 16 vCPUs (AMD EPYC).", "Together these used 5.2 vCPU-hours."]}}